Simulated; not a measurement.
{"formula": "CuC5O2N2H3Br", "space_group": "Pmc2_1", "property": "relaxed structure and formation energy", "method": {"name": "r²SCAN+rVV10", "program": "dft", "known_error": "On molecular and organic crystals with hydrogen in our tests, none with a Hubbard U, it put 14 formation energies 0.1 eV per atom below their measured enthalpies, and made volumes 5% too small, on average. Its competing phases and elements may have used any of our builds. Put on one zero, their energies agreed within 0.13 meV per atom in nine of ten, but about one magnetic run in fifty ended in another state."}, "notes": ["The hull is built from a list of measured and predicted phases of these elements, in the same method. Most of those were relaxed by a learned potential and then loosely by DFT, which in a few left the potential's cell as it was.", "In our tests the cohesive energies of 22 transition metals missed by 0.4 eV per atom on average, and a compound carries its elements' errors in proportion.", "The states at the Fermi level are averaged over about 0.1 eV.", "The formation energy leaves out zero-point energy, which matters with so much hydrogen.", "An organic compound can lie far above the hull and still keep, since its bonds change only over high barriers.", "A label such as C1 counts that element's sites, in the structure's order.", "The formation energy is relative to fcc Cu, graphite, O₂ molecules, N₂ molecules, H₂ molecules and solid Br₂.", "Our list of phases has no other structure of this formula, so none was compared.", "r²SCAN binds monovalent Cu in oxides too weakly against divalent Cu and the metal, by about 0.1 eV for each Cu atom in our test against measurement. So it makes Cu₂O unstable against CuO and Cu, though the real one is stable. r²SCAN binds monovalent Cu in halides too weakly against divalent Cu and the metal, by 0.3 to 0.5 eV for each Cu atom in our tests against measurement. So it makes the real CuCl, CuBr and CuI unstable, and halides with less Cu too stable.", "Without a U, r²SCAN+rVV10 can turn an insulating salt or complex with moments into a metal.", "r²SCAN+rVV10 can give a metal moments that are too large, or that the real one lacks, and can choose the wrong order."], "caution": "Some of these results are doubtful; see the notes after them.", "values": {"formation_energy_eV_per_atom": -0.259, "energy_above_hull_meV_per_atom": 249, "cohesive_energy_eV_per_atom": 5.01, "band_gap_eV": 0.0, "states_at_fermi_level_per_eV_per_atom": 0.12, "unenhanced_sommerfeld_coefficient_mJ_per_K2_per_mol_of_atoms": 0.27, "density_g_per_cm3": 2.64, "volume_Å3_per_atom": 11.96, "magnetic_order": "ferromagnetic", "kind_of_order_is_decided_in_this_method": false, "net_moment_μB_per_formula_unit": 1.0, "dimensions_of_bonding": 2, "is_polar": true, "nearest_neighbours_Å": {"C–H": 1.07, "C–O": 1.26, "C–N": 1.33, "Cu–N": 2.1, "Cu–Br": 2.58}, "neighbours": {"Cu": "2 N at 2.10 Å, 2 O at 2.16 Å and 2 Br at 2.58 Å [CuN₂O₂Br₂ octahedron, angles 78 to 103°]", "C1": "2 N at 1.33 Å (125° apart) and 1 C at 1.50 Å", "C2": "2 O at 1.26 Å (128° apart) and 1 C at 1.50 Å", "C3": "1 H at 1.08 Å and 2 C at 1.37 Å (C–C–C 117°)", "C4": "1 H at 1.07 Å, 1 N at 1.33 Å and 1 C at 1.37 Å (N–C–C 122°)", "O": "1 C at 1.26 Å and 1 Cu at 2.16 Å (C–O–Cu 115°)", "N": "2 C at 1.33 Å (117° apart) and 1 Cu at 2.10 Å", "H1 and H2": "1 C at 1.07 to 1.08 Å", "Br": "2 Cu at 2.58 Å (129° apart)"}, "lowest_mixture_of_other_formulas": [{"formula": "C3H3O3N3", "space_group": "C2/c", "share_of_atoms": 0.476, "formation_energy_eV_per_atom": -0.711, "structure_is_from": "the Materials Project"}, {"formula": "C", "share_of_atoms": 0.226}, {"formula": "NH4Br", "space_group": "P-43m", "share_of_atoms": 0.143, "formation_energy_eV_per_atom": -0.6, "structure_is_from": "the Materials Project"}, {"formula": "Cu3Br4", "space_group": "P-43m", "share_of_atoms": 0.083, "formation_energy_eV_per_atom": -0.405, "structure_is_from": "OQMD"}, {"formula": "CO2", "space_group": "Pa-3", "share_of_atoms": 0.036, "formation_energy_eV_per_atom": -1.384, "structure_is_from": "the Materials Project"}, {"formula": "Cu", "share_of_atoms": 0.036}], "energy_above_that_mixture_meV_per_atom": 249}, "measured": ["Measured at an unlisted temperature: a = 5.293 Å, b = 6.738 Å and c = 9.848 Å (Suárez-Varela et al., Inorganic Chemistry, 2008; COD 4305660). The relaxed volume is 4.6% smaller. In the measured cell, the relaxed fractional coordinates put every atom but H within 0.18 Å of its measured place, and every H within 0.33 Å. A measured place of H is often rough, above all where it was found with X-rays, which hardly see H and put it too near the atom that it is bonded to. One Cu atom's 2 nearest O in the measured crystal lie at a mean of 2.03 Å, and in the relaxed one the same atoms lie at a mean of 2.16 Å. One Cu atom's 2 nearest N in the measured crystal lie at a mean of 2.00 Å, and in the relaxed one the same atoms lie at a mean of 2.10 Å. Either the calculation or the measurement may be at fault, since published coordinates are often much less sure than the cell.", "Measured: volume 12.54 Å³/atom (293 K, diffraction)."], "structure": {"cell": {"a": 5.634, "b": 6.397, "c": 9.296}, "sites": [["Cu", "2a", 0, -0.0101, 0], ["C", "2b", 0.5, 0.0899, 0.0311], ["C", "2b", 0.5, 0.1224, 0.4627], ["C", "2b", 0.5, 0.4601, 0.1633], ["C", "4c", 0.2929, 0.3609, 0.1268], ["O", "4c", 0.2994, 0.2021, 0.4387], ["N", "4c", 0.2908, 0.1759, 0.0606], ["H", "2b", 0.5, 0.3911, 0.7184], ["H", "4c", 0.129, 0.4354, 0.1535], ["Br", "2a", 0, 0.1735, 0.7534]], "relaxed_in": "r²SCAN+rVV10", "before_relaxation": {"source": "a measured one from the Crystallography Open Database", "space_group": "Pmc2_1", "cell": {"a": 5.293, "b": 6.738, "c": 9.848}, "sites": [["Cu", "2a", 0, 0.0003, 0], ["C", "2b", 0.5, 0.1005, 0.0391], ["C", "2b", 0.5, 0.1006, 0.4696], ["C", "2b", 0.5, 0.4503, 0.1517], ["C", "4c", 0.2759, 0.3541, 0.1178], ["O", "4c", 0.286, 0.1776, 0.4376], ["N", "4c", 0.2804, 0.1786, 0.0598], ["H", "2b", 0.5, 0.427, 0.6949], ["H", "4c", 0.1218, 0.4145, 0.1364], ["Br", "2a", 0, 0.1948, 0.7501]]}}, "notes_on_the_results": {"notes": ["DFT reaches this structure both by itself and after a learned potential has taken the relaxation's first steps. No distortion of lower symmetry was looked for, except any that an order of spins or orbitals brings, so the crystal may be unstable against one.", "Its cell's a ends 6% longer than in the measured structure from which it began, which is beyond the usual error.", "Through its 2 O, 2 N and 2 Br, Cu shares corners with 2 Cu (Cu–Br–Cu 129°). That count leaves out C.", "The strongest bonds, judged by their lengths, form layers, and the shortest contact between those is H–Br at 2.77 Å. Between atoms other than H it is C–O at 3.21 Å.", "The magnetic order is undecided, since the lowest states are too close to rank with confidence.", "Its Fermi level lies about 0.5 eV below a gap of about 1.0 eV, with 2 holes between them for every 28 atoms."]}, "run_times": {"relaxation_and_ground_state": ["The learned potential PET-MAD, first guess at the structure, which DFT may not use (28 atoms): 16 s on 4 vCPUs (Intel Xeon).", "r²SCAN+rVV10 single point, 17 runs: from 10 s (28 atoms, 72 k-points, light settings) to 39 s (56 atoms, 36 k-points, spin-polarised, light settings) on 16 vCPUs, summing to 6.6 min.", "r²SCAN+rVV10 relaxation, 8 runs (spin-polarised): from 30 s (28 atoms, 48 k-points, 6 steps) to 5.0 min (56 atoms, 75 k-points, 12 steps) on 16 vCPUs (AMD EPYC), summing to 14 min.", "r²SCAN+rVV10 single point with band energies, 3 runs (28 atoms, 288 k-points, spin-polarised): from 43 s (bands at 10 k-points) to 84 s (bands at 150 k-points) on 16 vCPUs (AMD EPYC), summing to 2.9 min.", "Together these used 6.2 vCPU-hours."]}}